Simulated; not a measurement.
{"formula": "BaSr2Ca4", "space_group": "P3m1", "property": "relaxed structure and formation energy", "method": {"name": "r²SCAN", "program": "dft", "known_error": "On alloys and other crystals with few anions or none in our tests, it missed measured formation enthalpies by 0.05 eV per atom and volumes by 1.5% on average. Its competing phases and elements may have used any of our builds. Put on one zero, their energies agreed within 0.13 meV per atom in nine of ten, but about one magnetic run in fifty ended in another state."}, "notes": ["A learned potential took the relaxation's first steps, and DFT finished it. No distortion of lower symmetry was looked for, except any that an order of spins or orbitals brings, so the crystal may be unstable against one.", "The hull is built from a list of measured and predicted phases of these elements, in the same method. Most of those were relaxed by a learned potential and then loosely by DFT, which in a few left the potential's cell as it was.", "The states at the Fermi level are averaged over about 0.1 eV.", "A label such as Sr1 counts that element's sites, in the structure's order.", "The formation energy is relative to bcc Ba, fcc Sr (ferromagnetic in r²SCAN, unlike the real metal; the moments lower that metal by about 8 meV per Sr atom) and fcc Ca.", "Our list of phases has no other structure of this formula, so none was compared."], "caution": "Some of these results are doubtful; see the notes after them.", "structure": {"cell": {"a": 4.141, "c": 23.633}, "sites": [["Ba", "1a", 0, 0, 0], ["Sr", "1a", 0, 0, 0.2894], ["Sr", "1a", 0, 0, 0.5743], ["Ca", "1b", "1/3", "2/3", 0.1455], ["Ca", "1b", "1/3", "2/3", 0.8497], ["Ca", "1c", "2/3", "1/3", 0.4311], ["Ca", "1c", "2/3", "1/3", 0.7156]], "relaxed_in": "r²SCAN", "before_relaxation": {"source": "a calculated one from the Alexandria database", "space_group": "P3m1", "cell": {"a": 4.079, "c": 23.373}, "sites": [["Ba", "1a", 0, 0, 0], ["Sr", "1a", 0, 0, 0.2914], ["Sr", "1a", 0, 0, 0.5777], ["Ca", "1b", "1/3", "2/3", 0.1482], ["Ca", "1b", "1/3", "2/3", 0.8529], ["Ca", "1c", "2/3", "1/3", 0.4346], ["Ca", "1c", "2/3", "1/3", 0.7201]]}}, "values": {"formation_energy_eV_per_atom": 0.013, "energy_above_hull_meV_per_atom": 21, "cohesive_energy_eV_per_atom": 1.98, "band_gap_eV": 0.0, "states_at_fermi_level_per_eV_per_atom": 0.64, "unenhanced_sommerfeld_coefficient_mJ_per_K2_per_mol_of_atoms": 1.51, "density_g_per_cm3": 2.24, "volume_Å3_per_atom": 50.14, "magnetic_order": "ferrimagnetic", "kind_of_order_is_decided_in_this_method": false, "net_moment_μB_per_formula_unit": 0.02, "dimensions_of_bonding": 3, "is_polar": true, "nearest_neighbours_Å": {"Ca–Ca": 3.97, "Sr–Ca": 4.11, "Ba–Ba": 4.14}, "neighbours": {"Ba": "6 Ba at 4.14 Å and 6 Ca (3 at 4.19 and 3 at 4.28 Å) [anticuboctahedron]", "Sr1 and Sr2": "6 Ca at 4.11 to 4.16 Å and 6 Sr at 4.14 Å", "Ca1": "6 Ca at 4.14 Å, 3 Sr at 4.16 Å and 3 Ba at 4.19 Å [anticuboctahedron]", "Ca2": "9 Ca (3 at 3.97 and 6 at 4.14 Å) and 3 Ba at 4.28 Å [cuboctahedron]", "Ca3": "6 Sr (3 at 4.11 and 3 at 4.15 Å) and 6 Ca at 4.14 Å [anticuboctahedron]", "Ca4": "9 Ca (3 at 3.97 and 6 at 4.14 Å) and 3 Sr at 4.11 Å [cuboctahedron]"}, "lowest_mixture_of_other_formulas": [{"formula": "Ca", "share_of_atoms": 0.44}, {"formula": "Sr2Ca", "space_group": "P-3m1", "share_of_atoms": 0.396, "formation_energy_eV_per_atom": -0.01, "structure_is_from": "our own calculations"}, {"formula": "Ba13Sr2", "space_group": "P-1", "share_of_atoms": 0.165, "formation_energy_eV_per_atom": -0.022, "structure_is_from": "Alexandria"}], "energy_above_that_mixture_meV_per_atom": 21}, "notes_on_the_results": {"notes": ["The relaxed crystal is itself among the listed phases, one from Alexandria.", "The magnetic order is undecided, since the lowest states are too close to rank with confidence. DFT often gives a metal weak moments that the real one lacks, so this one's may not be real.", "The magnetic order is in doubt, since the runs that ranked the orders may have filled the orbitals differently."]}, "run_times": {"relaxation_and_ground_state": ["The learned potential PET-MAD, first guess at the structure, which DFT may not use (7 atoms): 12 s on 4 vCPUs (AMD EPYC).", "r²SCAN single point, 5 runs (7 atoms): from 13 s (144 k-points, light settings) to 88 s (200 k-points, spin-polarised, light settings) on 4 vCPUs (AMD EPYC), summing to 4.9 min.", "r²SCAN single point, 3 runs (14 atoms, spin-polarised, light settings): from 37 s (81 k-points) to 68 s (72 k-points) on 16 vCPUs (AMD EPYC), summing to 2.6 min.", "r²SCAN relaxation, 6 runs: from 13 s (7 atoms, 288 k-points, 3 steps) to 2.2 min (14 atoms, 144 k-points, spin-polarised, 3 steps) on 16 vCPUs (AMD EPYC), summing to 6.3 min.", "r²SCAN single point (7 atoms, 144 k-points, spin-polarised, light settings): 2.8 min on 4 vCPUs (AMD EPYC).", "r²SCAN single point (14 atoms, 144 k-points, spin-polarised): 8.9 min on 16 vCPUs (AMD EPYC).", "r²SCAN relaxation, 2 runs (14 atoms, spin-polarised): 11 min (81 k-points, 5 steps) and 13 min (144 k-points, 3 steps) on 16 vCPUs (AMD EPYC).", "r²SCAN single point with band energies, 2 runs (7 atoms, 288 k-points, bands at 100 k-points, spin-polarised): 91 s to 1.7 min each on 16 vCPUs (AMD EPYC).", "r²SCAN single point with band energies, 2 runs (7 atoms, 288 k-points, bands at 100 k-points, spin-polarised): 5.8 to 7.6 min each on 16 vCPUs (AMD EPYC).", "Together these used 16 vCPU-hours."]}}